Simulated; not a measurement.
{"formula": "LaYPd2In4", "space_group": "Amm2", "property": "relaxed structure and formation energy", "method": {"name": "r²SCAN", "program": "dft", "known_error": "On alloys and other crystals with few anions or none in our tests, it missed measured formation enthalpies by 0.05 eV per atom and volumes by 1.5% on average. Its competing phases and elements may have used any of our builds. Put on one zero, their energies agreed within 0.13 meV per atom in nine of ten, but about one magnetic run in fifty ended in another state."}, "notes": ["A learned potential took the relaxation's first steps, and DFT finished it. No distortion of lower symmetry was looked for, except any that an order of spins or orbitals brings, so the crystal may be unstable against one.", "The hull is built from a list of measured and predicted phases of these elements, in the same method. Most of those were relaxed by a learned potential and then loosely by DFT, which in a few left the potential's cell as it was.", "In our tests the cohesive energies of 22 transition metals missed by 0.4 eV per atom on average, and a compound carries its elements' errors in proportion.", "The states at the Fermi level are averaged over about 0.1 eV.", "A label such as Pd1 counts that element's sites, in the structure's order.", "Our list of phases has no other structure of this formula, so none was compared."], "values": {"formation_energy_eV_per_atom": -0.761, "energy_above_hull_meV_per_atom": 15, "cohesive_energy_eV_per_atom": 3.99, "band_gap_eV": 0.0, "states_at_fermi_level_per_eV_per_atom": 0.58, "unenhanced_sommerfeld_coefficient_mJ_per_K2_per_mol_of_atoms": 1.37, "density_g_per_cm3": 8.14, "volume_Å3_per_atom": 22.94, "magnetic_order": "none", "dimensions_of_bonding": 3, "is_polar": true, "nearest_neighbours_Å": {"Pd–In": 2.77, "La–Pd": 3.0, "Y–Pd": 3.01}, "neighbours": {"La": "3 Pd (1 at 3.00 and 2 at 3.28 Å) and 10 In (4 at 3.31, 2 at 3.43 and 4 at 3.57 Å)", "Y": "3 Pd (1 at 3.01 and 2 at 3.27 Å) and 10 In (4 at 3.25, 2 at 3.36 and 4 at 3.57 Å)", "Pd1": "6 In (2 at 2.80 and 4 at 2.86 Å) and 3 La (1 at 3.00 and 2 at 3.28 Å)", "Pd2": "6 In (2 at 2.77 and 4 at 2.82 Å) and 3 Y (1 at 3.01 and 2 at 3.27 Å)", "In1": "3 Pd (1 at 2.77 and 2 at 2.86 Å), 4 In (1 at 3.05, 1 at 3.06 and 2 at 3.39 Å), 2 Y at 3.25 Å and 3 La (1 at 3.43 and 2 at 3.57 Å)", "In2": "3 Pd (1 at 2.80 and 2 at 2.82 Å), 4 In (1 at 2.93, 1 at 3.05 and 2 at 3.39 Å), 2 La at 3.31 Å and 3 Y (1 at 3.36 and 2 at 3.57 Å)"}, "lowest_mixture_of_other_formulas": [{"formula": "La5Pd6In11", "space_group": "Cmmm", "share_of_atoms": 0.434, "formation_energy_eV_per_atom": -0.775, "structure_is_by_analogy": true}, {"formula": "YPdIn2", "space_group": "I4mm", "share_of_atoms": 0.316, "formation_energy_eV_per_atom": -0.771, "structure_is_by_analogy": true}, {"formula": "YPdIn", "space_group": "P-62m", "share_of_atoms": 0.138, "formation_energy_eV_per_atom": -0.903, "structure_is_from": "the Materials Project"}, {"formula": "La4PdIn12", "space_group": "Im-3m", "share_of_atoms": 0.112, "formation_energy_eV_per_atom": -0.637, "structure_is_from": "Alexandria"}], "energy_above_that_mixture_meV_per_atom": 15}, "structure": {"cell": {"a": 7.476, "b": 4.601, "c": 10.672}, "sites": [["La", "2a", 0, 0, 0], ["Y", "2b", 0.5, 0, 0.1509], ["Pd", "2a", 0, 0, 0.2814], ["Pd", "2b", 0.5, 0, 0.8685], ["In", "4c", 0.2048, 0, 0.712], ["In", "4c", 0.3044, 0, 0.4345]], "relaxed_in": "r²SCAN", "before_relaxation": {"source": "a calculated one from the Open Quantum Materials Database", "space_group": "Amm2", "cell": {"a": 7.624, "b": 4.569, "c": 10.664}, "sites": [["La", "2a", 0, 0, 0], ["Y", "2b", 0.5, 0, 0.1502], ["Pd", "2a", 0, 0, 0.2843], ["Pd", "2b", 0.5, 0, 0.8656], ["In", "4c", 0.2049, 0, 0.7112], ["In", "4c", 0.3045, 0, 0.4352]]}}, "notes_on_the_results": {"notes": ["The formation energy is relative to double hcp La, hcp Y (ferromagnetic in r²SCAN, unlike the real metal; the moments lower that metal by about 40 meV per Y atom), fcc Pd (ferromagnetic in r²SCAN, unlike the real metal; the moments lower that metal by about 10 meV per Pd atom) and tetragonal In.", "No lower state came from starting with parallel spins."]}, "run_times": {"relaxation_and_ground_state": ["The learned potential PET-MAD, first guess at the structure, which DFT may not use (8 atoms): 15 s on 4 vCPUs (AMD EPYC).", "r²SCAN single point, 5 runs (8 atoms): from 13 s (192 k-points, light settings) to 33 s (540 k-points) on 4 vCPUs (AMD EPYC), summing to 1.9 min.", "r²SCAN relaxation, 2 runs (8 atoms): 16 s (240 k-points, 7 steps) and 18 s (540 k-points, 5 steps) on 16 vCPUs (AMD EPYC).", "r²SCAN single point with band energies (8 atoms, 240 k-points, bands at 217 k-points): 17 s on 16 vCPUs (AMD EPYC).", "Together these used 22 vCPU-minutes."]}}